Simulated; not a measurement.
{"formula": "GaN", "crystal": "GaN", "space_group": "P6_3mc", "property": "how much a point defect lowers the lattice thermal conductivity", "of": {"defect": "Cu on Ga's site", "site": "2b (0.3333, 0.6667, 0)", "charge": -1, "unpaired_electrons": 1, "guest's_distance_from_that_site_in_r²SCAN_Å": 0.02, "masses_amu": {"Cu": 63.5, "Ga": 69.7}, "1e20_per_cm3_as_percent_of_the_atoms": 0.11}, "series": ["Defects on Ga's site in GaN, at a charge of −1, as scatterers of heat", "Cu on Ga's site in GaN, at each charge, as a scatterer of heat", "Cu on Ga's site in different crystals, at a charge of −1, as a scatterer of heat"], "method": {"programs": "VASP 6.6.1 for the forces, phono3py 4.13 for three-phonon scattering and the Boltzmann equation, FourPhonon 1.3 for four-phonon scattering, and our own scripts for the sum over the three lowest branches, isotope scattering (by Tamura's formula), relaxations, force constants and T-matrix", "steps": ["The defect's spin and starting structure were taken from a separate search of ours in VASP, among several structures. By that search's energies in r²SCAN, set against HSE06's band edges, this is its stable charge for Fermi levels from 1.5 to 2.8 eV above the valence-band top, in a gap of 3.21 eV.", "It was relaxed in r²SCAN in supercells of 72 and 192 sites, and from r²SCAN's structure in HSE06 and in PBEsol in 72, each at that method's own lattice constants, in a uniform background charge, with its spin held. Since one k-point can distort a defect in the small supercell, r²SCAN relaxed it there with 3 symmetric ones, and the force that one alone then leaves was taken out of the other two methods' relaxations. Its distances and stretching constants are given for the large supercell in r²SCAN, and for the small one in the other two. ", "In each of those, force constants were calculated for the guest and its first neighbours, and for any far-moved or spin-bearing atoms and their neighbours, by moves of ±0.02 Å, with symmetry used for equivalent atoms. In r²SCAN's small supercell that was done for the nearest 18 atoms, out to about the second neighbours, and every method takes the outer ones' part from there. HSE06 and PBEsol take the change from the small supercell to the large one from r²SCAN. Further out, to about 9 Å, the change in the force constants comes from the defect's strain and the pure crystal's third-order constants.", "Each phonon's rate of scattering is the T-matrix's, which holds to all orders for one defect in an endless crystal (after Mingo and others, 2010). It's averaged over the defect's orientations, multiplied by the concentration, and added to the phonon's other rates. A rate that is given for a frequency is a weighted mean over the phonons within about 12% of it, each scaled to it as the fourth power (or within about 20% and as the square, for the pure crystal's). So near a sharp resonance it can be far from the rate at that very frequency. Mass and bonds interfere, so their separate parts don't add up to the whole. A resonance here is a frequency at which one scattering channel's phase shift rises through an odd multiple of π/2, where that channel scatters as strongly as it can. It may be sharp or very broad, and is counted only if the shift goes on by at least 0.1π before it falls back. The shifts are found with the crystal's spectrum smoothed over about 0.2% of its highest frequency, so a resonance that needs a sharper feature of that spectrum, such as a flat band's edge, isn't counted. In 200 tests on coarser grids of frequencies and wavevectors, 96% gave the same result within 3%. In the others the lowest resonance moved by up to 60%, or was found on only one grid.", "The pure crystal was relaxed in each method, at 0 K and with no thermal expansion. HSE06's was relaxed in r²SCAN with the hybrid's change in the forces and stress added, as found in a supercell of 72 atoms.", "Its harmonic force constants come from moving each atom by ±0.02 Å, in r²SCAN in a supercell of 192 atoms. HSE06's and PBEsol's are those, plus the method's own difference from r²SCAN in 72 atoms. Each supercell has one k-point, away from Γ, and a cutoff of 420 eV. The dipoles' long-range part has VASP's Born charges in PBEsol, and the electronic permittivity in r²SCAN from our DFT code. It's multiplied by 1.05 in HSE06 and 0.91 in PBEsol, as fitted to their distant force constants.", "Its third- and fourth-order constants were fitted to the forces in small, randomly shaken supercells, in r²SCAN and in PBEsol. HSE06 has no fit of its own. It takes r²SCAN's, with the third order multiplied by 0.99, the ratio of the two methods' cubic forces in one shaken supercell.", "The conductivity is the lattice's alone, with three-phonon, four-phonon and natural isotope scattering, and is a mean over directions unless one is named. Relaxation times were summed over a mesh of 10,935 wavevectors, except in the three lowest branches, which our own script summed over 6,000 distinct ones that crowd towards Γ. There the three- and four-phonon rates are interpolated, with the three-phonon ones near Γ calculated on meshes two and four times as fine. For longer waves than were calculated, both are taken to fall as the square of the frequency. What the full solution of the Boltzmann equation adds to the relaxation times' result was taken from a mesh of 2,025 wavevectors, and the tunnelling between branches was added."], "known_error": "This method missed our pass mark against measurements at 300 K. For 11 impurities that give few free carriers, r²SCAN's added thermal resistivity is typically off by a factor of 1.6, either way, where the mark was 1.5. The worst three are off by 2.5 to 3, and the conductivity itself typically by 22%. Of 21 pairs of their samples that differ clearly, 15 are in the right order. A twelfth impurity gave no result. It's much worse for dopants that give free carriers. For five in Si, 3C-SiC and GaN, the measured added resistivity is typically four times r²SCAN's, and can be far more, probably because the carriers' own scattering is left out. So these values aren't those of a crystal with that many free carriers. The change in the force constants is cut off beyond the nearest atoms, in every method alike. Against r²SCAN's own forces for a frozen sound wave, on ten dopants, that put the bonds' part of the scattering off by about 10% in the middle of the acoustic band, and by a typical factor of 1.5 (2.7 at worst) at the lowest frequencies tested, either way. Against published calculations of 12 defects, r²SCAN's added resistivity is within 40% for nine. For three shallow dopants it's about two to four times smaller than theirs, which we haven't explained."}, "results": {"r²SCAN": {"mean_conductivity_at_300_K_without_free_carriers_W_per_m_K": {"pure": 236, "1e17 per cm³": 235, "1e18 per cm³": 222, "1e19 per cm³": 166, "1e20 per cm³": 71.7, "1e21 per cm³": 18.4}, "defects_per_cm3_that_lower_it_by": {"a tenth": 1.9e+18, "half": 3.2e+19}, "with_1e20_defects_per_cm3": {"fall_at_300_K_percent": 70, "added_thermal_resistivity_at_300_K_m_K_per_kW": 9.7, "conductivity_at_300_K_with_part_of_the_scattering_W_per_m_K": {"the change of mass alone": 232, "the change of the bonds alone": 70.1}, "other_conductivities_W_per_m_K": {"across c, at 300 K": {"pure": 234, "with_defects": 68.7}, "along c, at 300 K": {"pure": 241, "with_defects": 77.6}, "at 200 K": {"pure": 388, "with_defects": 85.9}, "at 400 K": {"pure": 169, "with_defects": 61.9}, "at 600 K": {"pure": 106, "with_defects": 48.6}, "with boundaries that limit free paths to 20 nm, at 300 K": {"pure": 21.3, "with_defects": 16.0}, "with boundaries that limit free paths to 100 nm, at 300 K": {"pure": 61.5, "with_defects": 32.9}, "with boundaries that limit free paths to 1000 nm, at 300 K": {"pure": 147, "with_defects": 50.6}}, "below_which_half_of_the_heat_is_carried_by_relaxation_times_at_300_K": {"frequency_THz": {"pure": 3.5}, "free_path_nm": {"pure": 350}}, "mean_scattering_rates_of_phonons_at_300_K_per_ns": {"1 THz": {"by_their_mass_alone": 0.00036, "in_the_pure_crystal": 1.3}, "1.5 THz": {"by_their_mass_alone": 0.0019, "in_the_pure_crystal": 2.2}, "2 THz": {"by_their_mass_alone": 0.0062, "in_the_pure_crystal": 3.9}, "3 THz": {"by_their_mass_alone": 0.038}, "4 THz": {"by_their_mass_alone": 0.21, "in_the_pure_crystal": 30}, "6 THz": {"by_their_mass_alone": 1.2, "in_the_pure_crystal": 27}}}, "lowest_resonance": {"frequency_THz": 2.6}, "the_guest's_neighbours": [{"to": "1 N", "distance_Å": 1.97, "stretching_constant_eV_per_Å2": 6.1}, {"to": "2 N", "distance_Å": 2.03, "stretching_constant_eV_per_Å2": 3.2}, {"to": "1 N", "distance_Å": 2.04, "stretching_constant_eV_per_Å2": 3.5}], "Ga's_neighbours_in_the_pure_crystal": [{"to": "4 N", "distance_Å": 1.95, "stretching_constant_eV_per_Å2": 8.2}], "principal_stiffnesses_against_moving_that_atom_alone_eV_per_Å2": {"Cu": [6.8, 7.4, 11.7], "Ga in the pure crystal": [18.7, 19.2, 19.2]}}, "HSE06": {"mean_conductivity_at_300_K_without_free_carriers_W_per_m_K": {"pure": 234, "1e17 per cm³": 233, "1e18 per cm³": 222, "1e19 per cm³": 169, "1e20 per cm³": 75.8, "1e21 per cm³": 20.1}, "defects_per_cm3_that_lower_it_by": {"a tenth": 2.2e+18, "half": 3.6e+19}, "with_1e20_defects_per_cm3": {"fall_at_300_K_percent": 68, "added_thermal_resistivity_at_300_K_m_K_per_kW": 8.9, "conductivity_at_300_K_with_part_of_the_scattering_W_per_m_K": {"the change of mass alone": 231, "the change of the bonds alone": 74.0}, "other_conductivities_W_per_m_K": {"across c, at 300 K": {"pure": 235, "with_defects": 73.6}, "along c, at 300 K": {"pure": 234, "with_defects": 80.3}, "at 200 K": {"pure": 390, "with_defects": 92.4}, "at 400 K": {"pure": 167, "with_defects": 64.8}, "at 600 K": {"pure": 104, "with_defects": 50.2}, "with boundaries that limit free paths to 20 nm, at 300 K": {"pure": 21.5, "with_defects": 16.5}, "with boundaries that limit free paths to 100 nm, at 300 K": {"pure": 60.9, "with_defects": 34.0}, "with boundaries that limit free paths to 1000 nm, at 300 K": {"pure": 144, "with_defects": 52.1}}, "below_which_half_of_the_heat_is_carried_by_relaxation_times_at_300_K": {"frequency_THz": {"pure": 3.4}, "free_path_nm": {"pure": 370}}, "mean_scattering_rates_of_phonons_at_300_K_per_ns": {"1 THz": {"by_their_mass_alone": 0.00034, "in_the_pure_crystal": 1.2}, "1.5 THz": {"by_their_mass_alone": 0.0018, "in_the_pure_crystal": 2.1}, "2 THz": {"by_their_mass_alone": 0.0059, "in_the_pure_crystal": 3.9}, "3 THz": {"by_their_mass_alone": 0.036}, "4 THz": {"by_their_mass_alone": 0.18, "in_the_pure_crystal": 30}, "6 THz": {"by_their_mass_alone": 1.2, "in_the_pure_crystal": 29}}}, "lowest_resonance": {"frequency_THz": 2.9}, "the_guest's_neighbours": [{"to": "1 N", "distance_Å": 1.95, "stretching_constant_eV_per_Å2": 7.3}, {"to": "3 N", "distance_Å": 2.04, "stretching_constant_eV_per_Å2": 3.2}], "Ga's_neighbours_in_the_pure_crystal": [{"to": "3 N", "distance_Å": 1.94, "stretching_constant_eV_per_Å2": 8.1}, {"to": "1 N", "distance_Å": 1.95, "stretching_constant_eV_per_Å2": 7.6}], "principal_stiffnesses_against_moving_that_atom_alone_eV_per_Å2": {"Cu": [7.7, 8.1, 13.3], "Ga in the pure crystal": [18.4, 19.4, 19.4]}}, "PBEsol": {"mean_conductivity_at_300_K_without_free_carriers_W_per_m_K": {"pure": 221, "1e17 per cm³": 217, "1e18 per cm³": 199, "1e19 per cm³": 145, "1e20 per cm³": 60.8, "1e21 per cm³": 14.1}, "defects_per_cm3_that_lower_it_by": {"a tenth": 1e+18, "half": 2.6e+19}, "with_1e20_defects_per_cm3": {"fall_at_300_K_percent": 72, "added_thermal_resistivity_at_300_K_m_K_per_kW": 12, "conductivity_at_300_K_with_part_of_the_scattering_W_per_m_K": {"the change of mass alone": 217, "the change of the bonds alone": 59.3}, "other_conductivities_W_per_m_K": {"across c, at 300 K": {"pure": 220, "with_defects": 58.7}, "along c, at 300 K": {"pure": 223, "with_defects": 64.9}, "at 200 K": {"pure": 367, "with_defects": 70.2}, "at 400 K": {"pure": 157, "with_defects": 53.2}, "at 600 K": {"pure": 97.0, "with_defects": 42.0}, "with boundaries that limit free paths to 20 nm, at 300 K": {"pure": 20.6, "with_defects": 15.6}, "with boundaries that limit free paths to 100 nm, at 300 K": {"pure": 58.6, "with_defects": 31.7}, "with boundaries that limit free paths to 1000 nm, at 300 K": {"pure": 138, "with_defects": 46.9}}, "below_which_half_of_the_heat_is_carried_by_relaxation_times_at_300_K": {"frequency_THz": {"pure": 3.4}, "free_path_nm": {"pure": 350}}, "mean_scattering_rates_of_phonons_at_300_K_per_ns": {"1 THz": {"by_their_mass_alone": 0.00038, "in_the_pure_crystal": 1.3}, "1.5 THz": {"by_their_mass_alone": 0.002, "in_the_pure_crystal": 2.4}, "2 THz": {"by_their_mass_alone": 0.0067, "in_the_pure_crystal": 4.1}, "3 THz": {"by_their_mass_alone": 0.042, "in_the_pure_crystal": 13}, "4 THz": {"by_their_mass_alone": 0.25, "in_the_pure_crystal": 33}, "6 THz": {"by_their_mass_alone": 1.2, "in_the_pure_crystal": 29}}}, "lowest_resonance": {"frequency_THz": 1.7}, "the_guest's_neighbours": [{"to": "1 N", "distance_Å": 1.98, "stretching_constant_eV_per_Å2": 4.7}, {"to": "1 N", "distance_Å": 2.01, "stretching_constant_eV_per_Å2": 3.9}, {"to": "2 N", "distance_Å": 2.02, "stretching_constant_eV_per_Å2": 3.3}], "Ga's_neighbours_in_the_pure_crystal": [{"to": "4 N", "distance_Å": 1.95, "stretching_constant_eV_per_Å2": 7.9}], "principal_stiffnesses_against_moving_that_atom_alone_eV_per_Å2": {"Cu": [4.6, 8.3, 10.5], "Ga in the pure crystal": [17.7, 18.4, 18.4]}}}, "structure": {"host": {"cell_in_Å": {"r²SCAN": {"a": 3.189, "c": 5.193}, "HSE06": {"a": 3.184, "c": 5.18}, "PBEsol": {"a": 3.181, "c": 5.182}}, "sites_in_r²SCAN": [["Ga", "2b", 0.3333, 0.6667, 0.0], ["N", "2b", 0.3333, 0.6667, 0.3768]], "starting_structure": "a calculated one from the Materials Project"}, "the_guest's_place_in_r²SCAN_as_fractions_of_the_cell": [0.328, 0.663, 0.002], "nearby_atoms_in_r²SCAN_in_Å_from_the_guest_with_x_along_a_and_y_in_the_plane_of_a_and_b": [["Cu", 0.0, 0.0, 0.0], ["N", -1.6, -0.92, -0.67], ["N", 1.65, -0.96, -0.68], ["N", 0.0, 0.01, 2.04], ["N", -0.01, 1.92, -0.68], ["Ga", -3.15, 0.02, -0.01], ["Ga", -1.57, -2.73, -0.01], ["Ga", 1.58, -0.91, 2.58], ["Ga", -1.57, -0.9, 2.59], ["Ga", 0.0, 1.83, 2.58], ["Ga", 3.17, 0.0, -0.02], ["Ga", -1.57, -0.9, -2.6], ["Ga", 1.6, -0.91, -2.59], ["Ga", -1.57, 2.77, -0.01], ["Ga", 0.01, 1.85, -2.59], ["Ga", 1.61, -2.74, -0.01], ["Ga", 1.58, 2.76, -0.02], ["N", 0.02, 0.01, -3.26]]}, "notes": {"on all the methods": ["These values are for this defect alone, spread at random, with no clusters or precipitates. The higher concentrations may be far more than the crystal can dissolve.", "A charged defect comes with free carriers or with other defects that balance its charge, and their own scattering is left out, as is any heat that carriers conduct. For a shallow dopant, the free carriers can scatter more than the dopant does.", "The charge's pull on the ions is included only within the supercell. In 16 tests in r²SCAN, carrying it on to 11 Å by Coulomb's law typically raised the added resistivity by about 10% (from −4 to +21%), so it's probably a little low here, unless other charges screen that pull. The rates at the lowest frequencies typically rose by half, and at most nearly threefold, while some others fell. In 56 more tests it moved the lowest resonance by over 10% in about a tenth, and at most by a factor of two.", "Scattering by the defect's spin, or by its hopping between equivalent distortions, is left out.", "Spin–orbit coupling is left out.", "In r²SCAN, the added resistivity at 1e20 per cm³ changes by 1.5% without the finest mesh of wavevectors, by relaxation times, and by 3.2% if the second neighbours' own force constants come from the strain alone.", "The pure crystal's own force constants and scattering rates were calculated once beforehand, in 599 core-hours, which the runs below leave out.", "VASP prints its BRMIX warning once in a charged cell's first, rough run, since that starts from neutral atoms' density. That one is harmless."], "on PBEsol": ["Its highest filled level lies only 0.11 eV below the lowest empty one of that spin. The force constants are sensitive to that gap, and phonons may also scatter by exciting the electrons, which is left out."]}, "run_times": ["r²SCAN relaxation in VASP, 7 runs (72 to 192 atoms): 701 to 9,821 s each on 32 vCPUs (AMD EPYC).", "r²SCAN relaxation in VASP (72 atoms): 1,204 s on 16 vCPUs (Intel Xeon).", "r²SCAN force constants in VASP, 12 runs (72 atoms): 1,194 to 1,945 s each on 16 vCPUs (AMD EPYC, Intel Xeon).", "the change in the force constants, and the supercell's stability, 4 runs: 1 to 2 s each on 4 vCPUs (AMD EPYC, Intel Xeon).", "r²SCAN force constants in VASP, 4 runs (192 atoms): 7,189 to 13,322 s each on 32 vCPUs (AMD EPYC, Intel Xeon).", "the T-matrix, and the Boltzmann equation in phono3py, 3 runs: 208 to 293 s each on 16 vCPUs (AMD EPYC, Intel Xeon).", "the scattering's phase shifts, for any resonances, 3 runs: 53 to 83 s each on 16 vCPUs (AMD EPYC, Intel Xeon).", "HSE06 relaxation in VASP (72 atoms): 4,988 s on 32 vCPUs (AMD EPYC).", "HSE06 single point, with the orbitals' phases, in VASP (72 atoms): 2,172 s on 32 vCPUs (AMD EPYC).", "HSE06 force constants in VASP, 4 runs (72 atoms): 8,411 to 24,853 s each on 32 vCPUs (AMD EPYC, Intel Xeon).", "PBEsol relaxation in VASP (72 atoms): 1,168 s on 16 vCPUs (AMD EPYC).", "PBEsol force constants in VASP (72 atoms): 2,719 s on 16 vCPUs (AMD EPYC)."]}